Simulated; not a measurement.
{"formula": "SrMg4Cu", "space_group": "Pmma", "property": "orbital make-up of the electronic states", "method": {"name": "r²SCAN, with Löwdin's projections of the states", "program": "our DFT code", "known_error": "In our tests on 61 crystals, our DFT code and VASP agreed within 0.05 eV on a centre and 1 point on a share nine times in ten, but another choice of orbitals often changes a share by 10 to 60% of itself, and typically moves a centre by 0.1 eV, or by 0.3 for an early metal's d and 0.7 for a metal's p."}, "notes": ["Our DFT code projects the states on free atoms' orbitals, made orthogonal by Löwdin's method, and our own script averages over energy, so counts and shares are approximate.", "A shell's centre is the mean energy of the middle 80% of its filled states, over all its element's atoms, and its marks are the means around their 10% and 90% points. Its count includes its share of the bonds, so a formally empty shell has one too.", "Energies are from the Fermi level, and states are counted down to −12 eV. A shell may have gaps between its marks, so its centre is a mean and needn't be a level. Weight in a distant band can pull a mark far out, and the centre too.", "Densities of states are of both spins, and are converged to about 5%, except beside narrow peaks and in dips. Those at the Fermi level are averaged over about 0.1 eV, so beside a steep edge they take in its tail.", "The empty d shell of Sr is projected on for the shares, and not for the counts.", "The d shell of Sr is wide enough to take in part of the neighbours' states, so its weight at the Fermi level can be too high."], "caution": "Some of these results are doubtful; see the notes after them.", "structure": {"cell": {"a": 8.762, "b": 4.32, "c": 7.823}, "sites": [["Sr", "2e", 0.25, 0, 0.4058], ["Mg", "2a", 0, 0, 0], ["Mg", "2f", 0.25, 0.5, 0.0422], ["Mg", "4j", 0.0677, 0.5, 0.7113], ["Cu", "2e", 0.25, 0, 0.8124]], "relaxed_in": "r²SCAN", "starting_structure": "a calculated one from the Alexandria database"}, "values": {"filled_shells": {"Cu 3d": {"electrons_per_atom": 9.9, "centre_eV": -3.16, "lower_mark_eV": -3.4, "upper_mark_eV": -2.8}}, "states_at_the_fermi_level_per_eV_per_atom": 0.48, "mean_states_per_eV_per_atom_in_ranges_from_the_fermi_level": {"−1.5 to 0 eV": 0.46, "−0.3 to 0 eV": 0.51, "0 to 0.3 eV": 0.47, "0 to 1.5 eV": 0.42}, "shares_at_the_fermi_level_percent": {"Sr 4d": 33, "Cu 3d": 2, "the rest": 65}, "states_at_the_fermi_level_per_eV_per_atom_of_its_element": {"Sr 4d": 0.95, "Cu 3d": 0.045}}, "ground_state": {"method": "r²SCAN", "program": "our DFT code", "energy_above_hull_meV_per_atom": 24, "magnetic_order": "none"}, "notes_on_the_results": {"notes": ["Within 1.5 eV of the Fermi level the density of states, per eV and atom and averaged over about 0.1 eV, is highest (0.60) at the upper end of that range. Within 1.5 eV of the Fermi level it is lowest (0.32) at +1.15 eV.", "The rest of the states lies in shells that aren't named, such as most elements' outer s, or in no orbital, as between the atoms. At the Fermi level it is so large that the named shells are a poor description. Most metals' empty p shells aren't projected on, so their neighbours' counts and shares take in part of that weight."]}, "run_times": {"this_property": ["Our DFT code, r²SCAN single point with density of states, 2 runs (12 atoms, 160 k-points, 1,080-point k-mesh for the density of states): 27 to 29 s each on 16 vCPUs (AMD EPYC).", "Of these, the runs added for the analysis of the shells (methods run: r²SCAN) used 7.2 vCPU-minutes.", "Of these, the runs added for the analysis of the Fermi level (methods run: r²SCAN) used 7.7 vCPU-minutes.", "A calculation may also rest on runs that weren't added for it."]}}